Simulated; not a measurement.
{"formula": "Mg6AlSn", "space_group": "Amm2", "property": "Mössbauer parameters", "of": {"nucleus": "119Sn"}, "method": {"name": "r²SCAN", "program": "dft", "known_error": "In our tests its isomer shifts missed 27 measured ones by 0.12 mm/s on average, and its splittings were typically a quarter off, and too large for tin(II)."}, "notes": ["The parameters are for atoms at rest. Velocities are for the γ ray of 23.87 keV. The splitting has the sign of eQVzz, for the excited level's tabulated quadrupole moment Q of −132 mb (Stone, IAEA, INDC(NDS)-0833, 2021).", "The isomer shift is against CaSnO₃ or SnO₂, from the density at the nucleus by a straight line that is fitted to the measured shifts of 27 sites. How well it ranks similar crystals hasn't been tested.", "Spin–orbit coupling is left out, which can move the gradients at and beside Sn. In our tests it moved some heavy elements' by next to nothing, and Bi's in Bi₂Se₃ by over half.", "Where the asymmetry is near 1, the signs and Vzz's axis say little."], "caution": "The crystal's structure or ground state is in some doubt; see the notes after the results.", "values": {"sites": {"Sn": {"isomer_shift_mm_per_s": 2.22, "quadrupole_splitting_mm_per_s": -0.32, "Vzz_1e21_V_per_m2": 3.44, "asymmetry": 0.82, "Vzz_axis": "along b (towards a neighbouring Al)"}}}, "structure": {"cell": {"a": 5.067, "b": 6.362, "c": 10.747}, "sites": [["Mg", "2a", 0, 0, 0], ["Mg", "2a", 0, 0, 0.4971], ["Mg", "4d", 0, 0.2421, 0.2464], ["Mg", "4e", 0.5, 0.2497, 0.9162], ["Al", "2b", 0.5, 0, 0.165], ["Sn", "2b", 0.5, 0, 0.6666]], "relaxed_in": "r²SCAN", "starting_structure": "a calculated one from the Alexandria database"}, "ground_state": {"method": "r²SCAN", "program": "dft", "energy_above_hull_meV_per_atom": 91, "magnetic_order": "none"}, "notes_on_the_results": {"notes": ["At Sn, a coarser mesh of k-points changes the quadrupole splitting by 0.03 mm/s.", "By Löwdin's projections, Sn's valence shell holds 1.74 s and 3.84 p electrons, of which the p orbital along the axis of Vzz holds 1.08 electrons, and the two across it 1.38 each on average. These counts move charge from anions to cations, so they compare only between sites with like neighbours, and to about 0.03 electron. In our tests such counts followed large changes of a gradient, but not always those of about 10%. In a few test crystals an s electron was worth about +3.6 mm/s of shift, and a p electron −0.4.", "The remaining notes are on the crystal's structure and ground state.", "Another structure of this formula, one from Alexandria in space group P4/mmm, lies 54 meV per atom below the crystal."]}, "run_times": {"this_property": ["r²SCAN single point with electric field gradients, 2 runs (8 atoms): 10 s (1,100 k-points) and 21 s (2,400 k-points) on 16 vCPUs (AMD EPYC).", "r²SCAN single point (8 atoms, 480 k-points): 49 s on 4 vCPUs (Intel Xeon).", "Together these used 12 vCPU-minutes."]}}